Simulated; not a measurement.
{"formula": "Y3GaS6", "space_group": "Cmc2_1", "property": "surface energy and band edges", "of": {"face": "(1 1 0)", "termination": "S, with Y at 0.37 Å beneath it as cut"}, "method": {"name": "r²SCAN on a slab, with HSE06 for the band edges that are marked so", "program": "dft", "known_error": "In our tests on ten faces, ionisation energies were on average 0.4 eV off in HSE06 and 0.8 in r²SCAN, and up to 1.1 and 1.7 too low (MgO), and seven faces' affinities 0.3 and 0.4 eV off on average, and up to 0.9 and 1.2; the surface energy is untested."}, "notes": ["The cut breaks 14.5 Y–S (2.79 to 2.96 Å) bonds per nm², for the two new faces together.", "The slab is bare and stoichiometric. A learned potential (PET-OMat) chose its cut and starting positions, from which r²SCAN relaxed it, with its middle held. A reconstruction may have been missed.", "The remaining notes are on the crystal's structure and ground state.", "The gap in r²SCAN is typically 20 to 30% too narrow, by our tests."], "values": {"surface_energy_J_per_m2": 0.63, "ionisation_energy_eV": 5.97, "electron_affinity_eV": 3.47, "ionisation_energy_hse06_eV": 6.33, "electron_affinity_hse06_eV": 3.24, "gap_at_face_eV": 2.5, "tensile_surface_stress_averaged_over_directions_N_per_m": 0.5, "outer_atoms_move_out_from_slab_middle_A": {"S": -0.05}}, "structure": {"cell": {"a": 10.694, "b": 13.287, "c": 6.451}, "sites": [["Y", "4a", 0, 0.0984, 0], ["Y", "8b", 0.185, 0.4002, 0.0875], ["Ga", "4a", 0, 0.2996, 0.6251], ["S", "4a", 0, 0.2832, 0.2758], ["S", "4a", 0, 0.459, 0.7691], ["S", "8b", 0.1626, 0.03, 0.2928], ["S", "8b", 0.1647, 0.2331, 0.8025]], "relaxed_in": "r²SCAN", "starting_structure": "a calculated one from the Materials Project", "slab": {"atoms": 60, "thickness_A": 25.0, "surface_cell": {"a": 6.45, "b": 8.53, "gamma": 90.0}}}, "ground_state": {"method": "r²SCAN", "program": "dft", "energy_above_hull_meV_per_atom": 0, "magnetic_order": "none"}, "notes_on_the_results": {"notes": ["Another cut of this face gives 0.63 J/m²."]}, "run_times": {"this_property": ["The learned potential PET-OMat, first guess at the structure, which DFT may not use (20 atoms): 14 s on 4 vCPUs (Intel Xeon).", "The learned potential PET-OMat, screening and relaxations of candidate slabs, 4 runs (at most 128 atoms): from 67 s (1 face) to 7.2 min (13 faces) on 16 vCPUs, summing to 13 min.", "r²SCAN relaxation in a fixed cell, 8 runs (cell with vacuum): from 19 s (40 atoms, 6 k-points, 4 steps) to 53 s (60 atoms, 6 k-points, 4 steps) on 16 vCPUs, summing to 4.3 min.", "r²SCAN single point, 16 runs: from 12 s (40 atoms, 12 k-points, cell with vacuum) to 8.2 min (200 atoms, 4 k-points, cell with vacuum) on 16 vCPUs, summing to 29 min.", "r²SCAN single point, 8 runs: from 18 s (20 atoms, 32 k-points) to 42 s (40 atoms, 4 k-points, cell with vacuum) on 4 vCPUs, summing to 4.7 min.", "r²SCAN single point (200 atoms, 16 k-points, cell with vacuum): 12 min on 32 vCPUs (AMD EPYC).", "r²SCAN single point with band energies, 4 runs (60 atoms, cell with vacuum): from 41 s (8 k-points, bands at 14 k-points) to 1.8 min (6 k-points, bands at 17 k-points) on 16 vCPUs, summing to 4.6 min.", "r²SCAN single point with band energies, 2 runs (20 atoms, bands at 1 k-point): 8 s (16 k-points) and 12 s (36 k-points) on 4 vCPUs (AMD EPYC).", "HSE06 single point with band energies (20 atoms, 36 k-points, bands at 3 k-points): 22 s on 32 vCPUs (AMD EPYC).", "HSE06 single point, 4 runs (40 atoms, 4 k-points, cell with vacuum): 28 to 92 s each on 16 vCPUs, summing to 3.8 min.", "Together these used 22 vCPU-hours.", "These runs were for 7 cuts of its faces together."]}}